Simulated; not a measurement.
{"formula": "Zr2FeH5", "space_group": "P4/ncc", "property": "electric field gradients and quadrupole couplings", "method": {"name": "r²SCAN", "program": "dft", "known_error": "In our tests on 74 crystals, none a known magnet or with a U, 83 quadrupole couplings lay typically 10% from the measured ones, but small ones can be far off, and in four salts with nearly degenerate d orbitals Fe's Mössbauer splittings were mostly 1.6 to 3 times too large."}, "notes": ["The gradients are for atoms at rest. Vzz is the tensor's principal value of largest size. A coupling is the size of eQVzz/h, for the isotope's tabulated quadrupole moment Q (Stone, IAEA, INDC(NDS)-0833, 2021). A site's number counts its element's sites in the structure's order.", "The gradients are those of the magnetic state, whose order, uneven filling of the orbitals or slight distortion can give a site a gradient or an asymmetry that the structure's symmetry forbids. Where it makes a site's atoms differ, the largest is given. An NQR line leaves out the hyperfine field of that order, which would split it.", "Our tests had no ²H.", "The remaining notes are on the crystal's structure and ground state.", "r²SCAN can give a metal moments that are too large, or that the real one lacks, and can choose the wrong order.", "r²SCAN puts the magnetic metals Cr, Fe and Co too low in energy beside many of their compounds, so this crystal's energy above the hull may be too high."], "caution": "Some of these results are doubtful; see the notes after them.", "values": {"sites": {"Zr": {"Vzz_1e21_V_per_m2": 1.96, "asymmetry": 0.48, "isotope": "91Zr", "quadrupole_coupling_size_MHz": 8.33, "highest_NQR_line_MHz": 2.4}, "Fe": {"Vzz_1e21_V_per_m2": -0.74, "asymmetry": 0.0}, "H1": {"Vzz_1e21_V_per_m2": 0.09, "asymmetry": 0.0, "Vzz_axis": "along c", "isotope": "2H", "quadrupole_coupling_size_MHz": 0.0063, "highest_NQR_line_MHz": 0.0048}, "H2": {"Vzz_1e21_V_per_m2": 0.24, "asymmetry": 0.97, "Vzz_axis": "at 18° to its shortest bond (to Fe)", "isotope": "2H", "quadrupole_coupling_size_MHz": 0.016, "highest_NQR_line_MHz": 0.016}}}, "structure": {"origin_choice": 2, "cell": {"a": 6.895, "c": 5.692}, "sites": [["Zr", "8f", 0.0879, 0.9121, 0.25], ["Fe", "4c", 0.25, 0.25, 0.013], ["H", "4b", 0.75, 0.25, 0], ["H", "16g", 0.0309, 0.1634, 0.0736]], "relaxed_in": "r²SCAN", "starting_structure": "a calculated one from the Materials Project"}, "ground_state": {"method": "r²SCAN", "program": "dft", "energy_above_hull_meV_per_atom": 65, "magnetic_order": "antiferromagnetic"}, "notes_on_the_results": {"notes": ["At Zr and Fe, a coarser mesh of k-points may change the gradient by up to a quarter, or by 0.04 × 10²¹ V/m² where it is small.", "Where the asymmetry is near 1, Vzz's sign and axis say little."]}, "run_times": {"this_property": ["r²SCAN single point with electric field gradients, 2 runs (32 atoms, spin-polarised): 33 s (180 k-points) and 53 s (360 k-points) on 16 vCPUs (AMD EPYC)."]}}